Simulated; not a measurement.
{"formula": "NbOF3", "space_group": "Cmcm", "property": "large polarons", "method": {"name": "r²SCAN+rVV10, by Fröhlich's model and Feynman's solution of it, from the band masses, the Born charges and the vibrations at Γ, with the response to a field in r²SCAN", "program": "dft", "known_error": "In our tests on six simple semiconductors and halides, the electrons' coupling lay within 20% of the value that follows from measurements in five (listed by Devreese, arXiv:cond-mat/0004497) and was half of it in CuCl (whose measured phonon we took from memory), and holes, edges of d or f bands and compounds of Pb, Bi or Po weren't tested."}, "notes": ["Masses are in electron masses, at the polar phonons' energy from each band edge, and α is the Fröhlich coupling. The model leaves out short-range forces, which can trap a carrier whatever its α.", "Here k is in the reciprocal vectors of the cell that is given.", "The remaining notes are on the crystal's structure and ground state.", "In a wide-gap oxide of Ti, V, Nb, Ta, Mo or W, the gap in r²SCAN+rVV10 is typically 0 to 15% below the measured edge of absorption, by our tests."], "structure": {"cell": {"a": 8.184, "b": 5.575, "c": 5.615}, "sites": [["Nb", "4c", 0, 0.2236, 0.25], ["O", "4a", 0, 0, 0], ["F", "4b", 0, 0.5, 0], ["F", "8g", 0.224, 0.2902, 0.25]], "relaxed_in": "r²SCAN+rVV10", "starting_structure": "a calculated one from the Open Quantum Materials Database"}, "values": {"electron_frohlich_coupling": 3.95, "electron_polaron_binding_meV": 252, "electron_polaron_mass_m_e": null, "hole_frohlich_coupling": 5.77, "hole_polaron_binding_meV": null, "hole_polaron_mass_m_e": null, "mean_longitudinal_polar_phonon_meV": 64}, "ground_state": {"method": "r²SCAN+rVV10", "program": "dft", "energy_above_hull_meV_per_atom": 0, "magnetic_order": "none"}, "notes_on_the_results": {"notes": ["ε∞ is 3.42 and ε₀ is 61.3, and 1/ε∞ − 1/ε₀, as a mean over directions, is 0.265. The longitudinal polar modes that screen most lie between 19 and 123 meV. One mean stands for them only roughly.", "Electrons, at the zone-boundary point k = (1, 0, 0): the conductivity mass is 0.67, and α uses ⟨√m⟩² = 0.88. Summed over the polar modes, α is 3.95, and with a mean phonon of 60 meV the length √(ħ/2mω) is 8.5 Å. The polaron is bound by 252 meV, and its mass is 3.4. With the band's anisotropy, the coupling is taken to add to the polaron's mass as α = 5.52 would in a round band. By direction and band, the masses run from about 0.34 to 8.1 or more, so one mass stands for them only roughly. The polaron's mass counts as no value, since at so strong a coupling it rises steeply with any error in α, and the carrier may trap itself. At 0.77 Å⁻¹ from this edge the band is still within 0.04 eV of it, where even the heaviest fitted mass would put it 0.28 eV away. So the band is flatter along that way than the model takes it to be, or has another valley there, and these carriers' values are rough.", "Holes, at the zone-boundary point k = (1, 0, 0): the conductivity mass is 1.3, and α uses ⟨√m⟩² = 1.9. Summed over the polar modes, α is 5.77, and with a mean phonon of 61 meV the length √(ħ/2mω) is 5.8 Å. The polaron is bound by 388 meV, and its mass is 50. With the band's anisotropy, the coupling is taken to add to the polaron's mass as α = 8.32 would in a round band. By direction and band, the masses run from about 0.54 to 14 or more, so one mass stands for them only roughly. The polaron's binding and mass count as no value, since so strongly coupled a carrier may well trap itself and hop, which a large polaron's model doesn't describe. At 0.77 Å⁻¹ from this edge the band is still within 0.04 eV of it, where even the heaviest fitted mass would put it 0.16 eV away. So the band is flatter along that way than the model takes it to be, or has another valley there, and these carriers' values are rough."]}, "run_times": {"this_property": ["r²SCAN+rVV10 finite-difference Γ-point phonons with their ground state (10 atoms, 72 k-points): 23 s on 16 vCPUs (AMD EPYC).", "r²SCAN DFPT permittivity and Born charges with their ground state (10 atoms, 72 k-points, further k-points of its own for the field's response): 26 s on 16 vCPUs (AMD EPYC).", "r²SCAN+rVV10 single point with band energies (10 atoms, 72 k-points, bands at 56 k-points): 10 s on 4 vCPUs (AMD EPYC).", "Together these used 14 vCPU-minutes."]}}